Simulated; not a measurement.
{"formula": "In7GaP8", "space_group": "F-43m", "property": "point defect", "of": {"defect": "interstitial H"}, "method": {"name": "HSE06 supercell at one k-point, with the atoms held where r²SCAN+rVV10 left them after a search in PBEsol, and corrected for its size", "program": "VASP 6.6.1, with our DFT code for the band gap and the permittivities, and pydefect 0.10.1 for the correction", "known_error": "Hydrogen's levels were 0.09 eV from measured ones on average in eight semiconductors."}, "notes": ["Charges from +1 to −1 were calculated, in a supercell of 64 atoms whose images lie 11.7 Å apart. There, at one mean-value k-point, away from Γ, VASP relaxed 13 defect structures with PBEsol, and then, with r²SCAN+rVV10, the best at each charge that the defect held. A relaxation stops, often at its first step in the second functional, once it is predicted to gain under 4 meV more in the first or 8 meV in the second, and that gain is counted. One that runs out of steps may have up to 50 meV left. The size correction (after Kumagai and Oba) uses a static permittivity of 12.5.", "Only its likeliest places were calculated, so a lower one may have been missed. Only the nearest neighbours are listed, so longer bonds may be left out."], "caution": "Some of these results are doubtful; see the notes after them.", "values": {"host_band_gap_eV": 1.41, "stable_charges": [1, -1], "further_charges_may_be_stable": true, "transition_levels": [{"charges": "+1/-1", "above_valence_band_eV": 1.31, "below_conduction_band_eV": 0.09}]}, "structure": {"cell": {"a": 11.661}, "sites": [["In", "4a", 0, 0, 0], ["In", "24g", 0.0004, 0.25, 0.25], ["Ga", "4b", 0.5, 0.5, 0.5], ["P", "16e", 0.3804, 0.3804, 0.3804], ["P", "16e", 0.875, 0.875, 0.875]], "relaxed_in": "r²SCAN+rVV10", "starting_structure": "an ordered model of a disordered alloy, made by putting other elements into a structure from the Materials Project or the Crystallography Open Database and relaxing it with the learned potential PET-OMat"}, "ground_state": {"method": "r²SCAN+rVV10", "program": "our DFT code", "energy_above_hull_meV_per_atom": 14, "magnetic_order": "none"}, "notes_on_the_results": {"notes": ["VASP then ran HSE06 on four of the defect's structures and on the perfect cell, with the atoms held. Those are the states that were stable in r²SCAN or might become so, and the hybrid hasn't tested any other charge. The valence-band top is the perfect cell's highest level, moved by r²SCAN's step from its k-point to the true top, and the gap of 1.4 eV is HSE06's by our DFT code.", "As the Fermi level rises through the gap, the defect's charge goes from +1 to −1. (+1/−1) lies 1.31 eV above the valence-band top and 0.09 eV below the conduction-band bottom. It takes more than one electron at once, but there the charge 0 lies 0.08 eV higher by a hydrogen-like estimate, so near that a negative U isn't shown.", "Counting from the valence-band top, the study from r²SCAN+rVV10's energies, in the same gap, has (+1/−1) at 1.18 eV.", "At a charge of +1, it has 1 P at 1.40 Å. At a charge of −1, it has 3 In at 2.17 Å.", "The level (+1/−1) lies so near the conduction-band bottom that the charge −1 may not be stable.", "The remaining notes are on the crystal's structure and ground state.", "At its size, the gap in r²SCAN+rVV10 is typically 20 to 40% too narrow, by our tests, and can be under half the real one."]}, "run_times": {"this_property": ["Our DFT code, r²SCAN single point, 2 runs (16 atoms): 5 s (3×3×3 k-mesh) and 8 s (5×5×5 k-mesh) on 4 vCPUs (AMD EPYC).", "Our DFT code, r²SCAN single point with band energies, 3 runs (16 atoms): from 6 s (3×3×3 k-mesh, bands at 2 k-points) to 12 s (3×3×3 k-mesh, bands at 22 k-points) on 4 vCPUs (AMD EPYC), summing to 28 s.", "Our DFT code, HSE06 single point (16 atoms, 4×4×4 k-mesh): 46 s on 16 vCPUs (AMD EPYC).", "Our DFT code, r²SCAN DFPT Γ-point phonons, permittivity and Born charges with their ground state (16 atoms, 4×4×4 k-mesh, 6×6×6 k-mesh for the density and further k-points of its own for the field's response): 83 s on 16 vCPUs (AMD EPYC).", "pydefect, finite-size charge corrections, 18 runs: 2 to 3 s each on 4 vCPUs (AMD EPYC), summing to 39 s.", "Its runs, timed or not, include those on the perfect crystal, and the semilocal search for the defect's structures."]}}